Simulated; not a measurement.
{"formula": "FeB4", "space_group": "P6_3/mmc", "property": "optical response and colour of a metal", "method": {"name": "r²SCAN", "program": "dft", "known_error": "In our tests on 21 metals, its reflectance near 633 nm missed the measured one by 4 percentage points in the median, but by 19 to 28 in copper, TiN and AuAl₂, and in an earlier test by 38 in VN."}, "notes": ["The spectrum is that of independent particles, without local fields or spin–orbit coupling. The free electrons' damping isn't calculated, but taken as 0.1 eV. The transitions between bands are smeared by 0.1 eV, and their lifetimes, which would smooth peaks and dips, are left out.", "A reflectance is a flat surface's at normal incidence, and the colour is that of its mirror reflection in daylight. They and ε are means over polarisations. The film is free-standing and has that mean ε, and the sunlight is AM1.5G. The sphere is far smaller than the wavelength, and a value for a range is a mean over photon energy. The dip is the lowest clear local minimum from 390 to 750 nm, and its place is only rough.", "These are the figures of the magnetic order that is given, and can change much with that order. The plasma energy and colour can be far off if the moments are false.", "The lowest plasmon is taken as the first energy at which ε₁ rises through zero with an ε₂ under 2, or under 5 if that zero is sharp.", "The remaining notes are on the crystal's structure and ground state.", "r²SCAN puts the magnetic metals Cr, Fe and Co too low in energy beside many of their compounds, so one that has been made can seem unstable, most of all where that element is among its competing phases.", "r²SCAN can give a metal moments that are too large, or that the real one lacks, and can choose the wrong order."], "caution": "The crystal's structure or ground state is in some doubt; see the notes after the results.", "values": {"unscreened_plasma_energy_of_free_electrons_eV": 4.23, "least_unscreened_plasma_energy_over_polarisations_eV": 3.93, "polarisation_of_plasmon_and_onset": "along c", "lowest_plasmon_eV": null, "interband_onset_eV": 0.58, "reflectance_percent": {"450 nm": 38, "550 nm": 45, "633 nm": 47, "650 nm": 48}, "permittivity_at_633_nm": {"ε1": 4.9, "ε2": 18}, "dip_in_reflectance": {"wavelength_nm": 410, "reflectance_percent": 31}, "interband_ε2": {"0.5 eV": 7.4, "0.75 eV": 13, "1 eV": 22, "1.25 eV": 24, "1.5 eV": 18, "2 eV": 18, "3 eV": 8.7, "5 eV": 9.4}, "colour_CIELAB": {"L*": 73, "a*": -2, "b*": 8, "C*": 8}, "sunlight_absorbed_by_an_opaque_piece_percent": 51, "daylight_through_a_10_nm_film_percent": 26, "width_of_hyperbolic_range_eV": 0.0, "absorption_of_a_small_sphere_in_water_um2_per_um3": {"400 to 700 nm": 16, "700 to 1350 nm": 6.1}, "mean_interband_ε2_from_800_to_2500_nm": 18}, "structure": {"cell": {"a": 2.868, "c": 10.037}, "sites": [["Fe", "2c", "1/3", "2/3", 0.25], ["B", "4f", "1/3", "2/3", 0.0437], ["B", "4f", "1/3", "2/3", 0.6246]], "relaxed_in": "r²SCAN", "starting_structure": "a calculated one from the Open Quantum Materials Database"}, "ground_state": {"method": "r²SCAN", "program": "dft", "energy_above_hull_meV_per_atom": 52, "magnetic_order": "ferromagnetic"}, "notes_on_the_results": {"notes": ["The free electrons' plasma energy is 4.23 eV (3.9 across c and 4.8 along c). The plasmon is given for light polarised along c, where the crystal conducts best. That polarisation's ε₁ first rises through zero at 0.73 eV, but with an ε₂ of 9.3 that is too damped to count as a plasmon. That polarisation has no plasmon up to 23 eV.", "Up to 8 eV, the mean ε₂ of the transitions between bands has local peaks of 24 at 1.2 eV, 13 at 3.6 eV and 9.5 at 6.5 eV. For light polarised along c, the ε₂ of the transitions between bands first reaches 1 at 0.58 eV.", "At 633 nm, by axis, ε is 2.3 + 12i across c and 10 + 30i along c. Depending on the polarisation, it reflects 42% across c and 57% along c, a contrast of 14 points by the unrounded values.", "Between 0.5 and 5 eV, a small sphere of it in water absorbs with its most prominent peak at 2.80 eV, where its cross-section for each volume is 23 μm² per μm³ and ε is 2.0 + 6.2i for the polarisation that absorbs most. By 5 eV that cross-section has risen further, to 37. The sphere's plasmon needs ε₁ near −3.5 and a small ε₂.", "From 4.06 eV to 7.10 eV, ε₁ is negative for one polarisation and positive for another, and that is the widest of several such stretches. But to count as hyperbolic it has to be larger in size than ε₂ in both, and no such range is 0.05 eV wide. Within that stretch it comes nearest at 5.40 eV, where ε is 4.4 + 6.4i across c and −5.0 + 7.8i along c.", "The remaining notes are on the crystal's structure and ground state.", "Another structure of this formula, a measured one (COD 1512396) in space group Pnnm, lies 38 meV per atom below the crystal."]}, "run_times": {"this_property": ["r²SCAN single point with independent-particle optics (10 atoms, 1,734 k-points, 38 empty bands, k·p interpolation between the k-points, spin-polarised): 12 min on 4 vCPUs (AMD EPYC)."]}}